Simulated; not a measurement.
{"material": "Zn0.67Mg0.33O with Na on 4.17% of the cation sites and compensating vacancies on 2.08% of the O sites, stress-free", "series": ["Zn0.67Mg0.33O with 2n Na on cation sites and n anion vacancies, in a cell of 48 formula units, stress-free: the number n changes"], "method": "Plane-wave PAW DFT in our DFT code, with static nuclei, in a neutral periodic cell of 48 formula units, Zn30Mg16Na2O47. Structures were searched with the learned potential PET-MAD, which also proposed the steps, and relaxed on r²SCAN+rVV10's forces at the k-point (¼, ¼, ¼). Values in r²SCAN, PBEsol and LDA are each relaxed again in that functional, on its own lattice, and HSE06's are single points on the r²SCAN+rVV10 structures. Energies, gaps and charges are taken on four k-points that include Γ, after a search for lower electronic states, which also tries spin in the main method, and in the others if the gap is narrow. A gap is between the last filled and the first empty level there, a defect's included. The smooth cutoff is centred at 570 eV, or 510 eV in HSE06. The cell's size and c/a are free, and it keeps its hexagonal shape. The cations are in one fixed quasi-random arrangement. VASP 6.6.1 repeated the r²SCAN+rVV10 points at (¼, ¼, ¼) and 600 eV. Coordinations are Hoppe's effective ones, with their weighted bond lengths. The dopants' and vacancies' sites aren't searched again in the reversed state, so it can differ in energy. Uniform reversal is a climbing elastic band on which the columns of atoms along c are held in step. The atoms are otherwise free. A barrier is its top over the starting state. That top wasn't tested for a second unstable direction, so a lower way may lie beside it. The polarisation is half the charge that a reversal moves along c, by Berry phases. Those phases, and the images' and the reversed state's energies, are at (¼, ¼, ¼). The steepest slope is the field along c at which the band's own path would run downhill throughout. Nothing is relaxed in a field, so it only estimates the intrinsic coercive field. Real films switch by nuclei and moving walls, at lower fields. The free path holds no atoms, and its barrier depends on the cell's size. It was searched with PET-MAD, on which its way between the saddles rests. The other methods have only the saddle that is highest in the main one.", "known_errors": ["The checks against measurements give mean differences, for r²SCAN+rVV10 unless another method is named. Our marks were set beforehand. A value's is in brackets, and changes between compositions or stresses have to be within 50% of their size, with 80% going the right way.", "The polarisation, against the remanent one of AlScN, AlBN, AlYN, AlGdN, GaScN and ZnMgO films: 7% off on 15 values (mark 10%); the changes are 37% off; 6 of 6 go the right way. This met our marks.", "The steepest slope of a uniform reversal's energy against its polarisation, in stress-free cells, against alloy films' coercive fields: 4.0 times as large on 9 values (mark 50%). This missed our marks. In clamped AlScN it's 6 times. Films switch by nuclei and moving walls.", "That slope's relative changes, against those of coercive fields: the changes are 39% off; 12 of 14 go the right way. This met our marks.", "Barriers have no measured values. Other dopants weren't checked, nor the effects of vacancies.", "VASP's r²SCAN+rVV10 differs by 1% on 6 barriers (of 228 meV per formula unit on average).", "In undoped crystals, on 24 barriers (of 409 meV per formula unit on average), the differences from the RPA are 3% for r²SCAN+rVV10, 4% for r²SCAN, 8% for PBEsol, 4% for LDA and 2% for HSE06.", "The free path is searched twice, the second time harder, and the lower sound one is kept. ", "Our DFT code warns that the Berry phases' mesh is coarse, but 2×2×4 k-points changed 7 polarisations by 0.2% at most.", "Another quasi-random arrangement of the dopants changed 12 uniform barriers by 4% on average, and 19 meV per formula unit at most."], "starting_state": {"r²SCAN+rVV10": {"a_A": 3.259, "c_A": 5.161, "c_over_a": 1.583, "mean_u": 0.3875, "least_and_most_buckling_of_a_column_A": [0.18, 0.66], "volume_per_cation_site_A3": 23.74, "by_element": {"Zn": {"coordination": 3.9, "bond_A": 1.965, "bader_charge_e": 1.27}, "Mg": {"coordination": 4.0, "bond_A": 1.963, "bader_charge_e": 1.73}, "Na": {"coordination": 3.4, "bond_A": 2.19, "bader_charge_e": 0.85}, "O": {"coordination": 3.9, "bond_A": 1.968, "bader_charge_e": -1.44}}}, "gap_eV": {"r²SCAN+rVV10": 1.86, "HSE06": 3.14}}, "uniform_reversal": {"by the layered hexagonal structure": {"motion": "Each buckled layer flattens, and buckles the other way.", "barrier_meV_per_formula_unit": {"r²SCAN+rVV10": 40.1, "r²SCAN": 48.1, "PBEsol": 48.2, "LDA": 43.9, "HSE06": 57.3, "r²SCAN+rVV10 in VASP": 40.2}, "polarisation_uC_per_cm2": {"r²SCAN+rVV10": 77.2, "r²SCAN": 77.0, "PBEsol": 77.4, "LDA": 79.3}, "steepest_slope_as_a_field_there_and_back_MV_per_cm": {"r²SCAN+rVV10": [10.1, 10.1], "r²SCAN": [11.4, 11.4], "PBEsol": [11.0, 11.0], "LDA": [10.6, 11.0]}, "reversed_state's_energy_meV_per_formula_unit": {"r²SCAN+rVV10": 4.6, "r²SCAN": 4.5, "PBEsol": 4.8, "LDA": 4.7}, "r²SCAN+rVV10": {"anions'_mean_travel_against_the_cations_A": 1.161, "effective_charge_of_an_anion_over_that_travel_e": -2.01, "images": {"charge_switched_uC_per_cm2": [0.0, 6.2, 14.9, 26.7, 42.7, 58.8, 77.3, 97.1, 115.0, 130.3, 141.0, 148.6, 154.3], "energy_meV_per_formula_unit": [0.0, 4.9, 17.8, 31.9, 38.5, 33.4, 24.5, 34.0, 40.2, 33.4, 20.2, 8.9, 4.6], "largest_force_left_eV_per_A": 0.02}}, "top": {"r²SCAN+rVV10": {"a_A": 3.391, "c_A": 4.598, "c_over_a": 1.356, "mean_u": 0.5499, "least_and_most_buckling_of_a_column_A": [-0.26, 0.01], "volume_per_cation_site_A3": 22.9, "by_element": {"Zn": {"coordination": 4.0, "bond_A": 1.985, "bader_charge_e": 1.28}, "Mg": {"coordination": 4.2, "bond_A": 1.996, "bader_charge_e": 1.74}, "Na": {"coordination": 3.7, "bond_A": 2.182, "bader_charge_e": 0.85}, "O": {"coordination": 4.1, "bond_A": 1.993, "bader_charge_e": -1.45}}}, "gap_eV": {"r²SCAN+rVV10": 1.89, "HSE06": 3.11}}}}, "lowest_free_path_found": {"search": "PET-MAD relaxed 10 paths, towards 1 reversed state. The one that was kept, by its r²SCAN+rVV10 top, began as the route by the layered hexagonal structure, taken as a moving front. It has 2 high summits in PET-MAD, of which r²SCAN+rVV10 refined 1.", "barrier_meV_per_formula_unit": {"r²SCAN+rVV10": 38.2, "r²SCAN": 46.2, "PBEsol": 46.5, "LDA": 42.0, "HSE06": 55.6, "r²SCAN+rVV10 in VASP": 38.3}, "note": "Its columns are in step at its top, as at a saddle of uniform reversal, though a single atom can lead the motion there.", "r²SCAN+rVV10": {"barrier_eV_per_cell": 1.83, "columns_at_the_top": {"under a fifth of the way": 0, "on their way": 24, "over four fifths of the way": 0}}, "top": {"r²SCAN+rVV10": {"a_A": 3.393, "c_A": 4.591, "c_over_a": 1.353, "mean_u": 0.5481, "least_and_most_buckling_of_a_column_A": [-0.26, 0.01], "volume_per_cation_site_A3": 22.89, "by_element": {"Zn": {"coordination": 4.0, "bond_A": 1.986, "bader_charge_e": 1.28}, "Mg": {"coordination": 4.2, "bond_A": 1.998, "bader_charge_e": 1.74}, "Na": {"coordination": 3.8, "bond_A": 2.205, "bader_charge_e": 0.85}, "O": {"coordination": 4.1, "bond_A": 1.994, "bader_charge_e": -1.45}}}, "gap_eV": {"r²SCAN+rVV10": 1.87, "HSE06": 3.1}}}, "changes": {"from": "ZnO with Mg on 33.3% of the cation sites, stress-free", "the barrier to uniform reversal by the layered hexagonal structure, in meV per formula unit": {"r²SCAN+rVV10": -11.1, "r²SCAN": -11.7, "PBEsol": -11.1, "LDA": -12.5, "HSE06": -12.7, "methods_agree_on_the_sign": "yes"}, "the barrier on the lowest free path found, in meV per formula unit": {"r²SCAN+rVV10": -12.9, "r²SCAN": -13.6, "PBEsol": -12.8, "LDA": -14.3, "HSE06": -14.4, "methods_agree_on_the_sign": "yes"}, "the polarisation that reverses by the layered hexagonal structure, in μC/cm²": {"r²SCAN+rVV10": -5.3, "r²SCAN": -5.2, "PBEsol": -5.2, "LDA": -5.6, "methods_agree_on_the_sign": "yes"}}, "r²SCAN+rVV10_structure_at_the_top_by_the_layered_hexagonal_structure": {"cell_A": [[10.174, 0.0, 0.0], [0.0, 11.748, 0.0], [0.0, 0.0, 9.196]], "fractional_positions": {"Zn": "0.9987 0.9995 0.9586; 0.1622 0.2459 0.9628; 0.9949 0.1655 0.2115; 0.9990 0.9973 0.4609; 0.1663 0.2442 0.4553; 0.9956 0.1608 0.7069; 0.1968 0.3967 0.7014; 0.1662 0.9177 0.2094; 0.0003 0.5011 0.4396; 0.9945 0.6986 0.7148; 0.1678 0.9183 0.7077; 0.3321 0.1640 0.1994; 0.5005 0.4219 0.2016; 0.4959 0.2510 0.4501; 0.3332 0.5003 0.9524; 0.5040 0.7490 0.9584; 0.4971 0.9128 0.2090; 0.4956 0.7518 0.4594; 0.5018 0.9169 0.7089; 0.8287 0.2493 0.9474; 0.6672 0.1682 0.2112; 0.6659 0.9985 0.4511; 0.8310 0.2495 0.4710; 0.6589 0.1653 0.7067; 0.6701 0.5035 0.9495; 0.8333 0.9203 0.2054; 0.6668 0.4957 0.4682; 0.8336 0.7512 0.4450; 0.6644 0.6709 0.6975; 0.8259 0.9209 0.7132", "Mg": "0.1755 0.4102 0.2091; 0.9993 0.4976 0.0055; 0.1636 0.7498 0.9650; 0.1671 0.7501 0.4522; 0.3314 0.9957 0.9580; 0.5009 0.2503 0.9672; 0.3326 0.0019 0.4608; 0.3362 0.1647 0.7184; 0.5057 0.4146 0.7158; 0.3361 0.6650 0.2039; 0.3377 0.5011 0.4645; 0.3339 0.6693 0.7126; 0.6652 0.0010 0.9682; 0.8266 0.4094 0.2158; 0.8279 0.7491 0.9719; 0.6606 0.6642 0.2205", "Na": "0.9987 0.6691 0.2042; 0.8459 0.4229 0.7106", "O": "0.9997 0.9996 0.2378; 0.1679 0.2460 0.2322; 0.0008 0.1645 0.4837; 0.1644 0.4162 0.4880; 0.9992 0.9958 0.7336; 0.1627 0.2437 0.7379; 0.9956 0.1666 0.9871; 0.1665 0.4159 0.9787; 0.0039 0.4835 0.2217; 0.1798 0.7545 0.2322; 0.9986 0.6628 0.5043; 0.1668 0.9158 0.4846; 0.1700 0.7533 0.7400; 0.9972 0.6587 0.9587; 0.1644 0.9168 0.9851; 0.3335 0.0021 0.2374; 0.4951 0.2528 0.2220; 0.3331 0.1681 0.4964; 0.4993 0.4128 0.4953; 0.3339 0.9986 0.7347; 0.4985 0.2503 0.7479; 0.3317 0.1639 0.9742; 0.4992 0.4191 0.9749; 0.3337 0.4995 0.2436; 0.4960 0.7491 0.2371; 0.3310 0.6667 0.4907; 0.4996 0.9183 0.4840; 0.3344 0.5008 0.7250; 0.4994 0.7518 0.7335; 0.3325 0.6649 0.9791; 0.4975 0.9149 0.9863; 0.6630 0.0005 0.2259; 0.8315 0.2457 0.2454; 0.6598 0.1648 0.4805; 0.8387 0.4184 0.4728; 0.6620 0.0016 0.7466; 0.8301 0.2382 0.7267; 0.6663 0.1678 0.9898; 0.8333 0.4153 0.9909; 0.6643 0.4969 0.2413; 0.8193 0.7574 0.2260; 0.6663 0.6674 0.4719; 0.8308 0.9157 0.4886; 0.6593 0.5101 0.7302; 0.8222 0.7556 0.7471; 0.6633 0.6641 0.9995; 0.8331 0.9178 0.9828"}}, "run_times": ["one route's r²SCAN+rVV10 relaxations and elastic bands in our DFT code, with starts and steps from PET-MAD (95 atoms): 1,736 s on 8 vCPUs (Intel Xeon).", "a search for paths with PET-MAD, and its r²SCAN+rVV10 saddles in our DFT code, 2 runs (95 atoms): 1,457 to 2,699 s each on 16 vCPUs (AMD EPYC, Intel Xeon).", "r²SCAN+rVV10 single points in our DFT code, with a search for lower electronic states and Bader charges (95 atoms): 1,441 s on 8 vCPUs (Intel Xeon).", "the phases, bands and saddle relaxed again in r²SCAN, in our DFT code, with steps from PET-MAD (95 atoms): 643 s on 8 vCPUs (AMD EPYC).", "r²SCAN single points in our DFT code, with a search for lower electronic states (95 atoms): 145 s on 8 vCPUs (AMD EPYC).", "the phases, bands and saddle relaxed again in PBEsol, in our DFT code, with steps from PET-MAD (95 atoms): 315 s on 8 vCPUs (AMD EPYC).", "PBEsol single points in our DFT code, with a search for lower electronic states (95 atoms): 137 s on 8 vCPUs (AMD EPYC).", "the phases, bands and saddle relaxed again in LDA, in our DFT code, with steps from PET-MAD (95 atoms): 434 s on 8 vCPUs (AMD EPYC).", "LDA single points in our DFT code, with a search for lower electronic states (95 atoms): 134 s on 8 vCPUs (AMD EPYC).", "HSE06 single points in our DFT code, with a search for lower electronic states (95 atoms): 40 s on one H100.", "r²SCAN+rVV10 single points in our DFT code, with a search for lower electronic states and Berry phases (95 atoms): 357 s on 8 vCPUs (Intel Xeon).", "r²SCAN single points in our DFT code, with a search for lower electronic states and Berry phases (95 atoms): 271 s on 8 vCPUs (AMD EPYC).", "PBEsol single points in our DFT code, with a search for lower electronic states and Berry phases (95 atoms): 112 s on 8 vCPUs (AMD EPYC).", "LDA single points in our DFT code, with a search for lower electronic states and Berry phases (95 atoms): 154 s on 8 vCPUs (Intel Xeon)."]}